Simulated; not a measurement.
{"material": "A monolayer of NbOCl₂, of NbOI₂'s type, at −2% biaxial strain", "series": ["A monolayer of NbOCl₂: the biaxial strain changes"], "method": "Plane-wave PAW DFT in VASP, with static nuclei and a dipole correction, for a free-standing layer. It's relaxed in r²SCAN+rVV10 at 700 eV and 8×6 k-points, and everything is relaxed again in each of r²SCAN, PBEsol and LDA. The strain is from each method's own relaxed lattice (positive is tensile), and is held. No larger cell was tried, so an antipolar or other form could lie lower. HSE06 gives single points on the r²SCAN+rVV10 structures, at 450 eV and 6×4 k-points. Levels are generalised Kohn–Sham ones, on the mesh and the lines of symmetry, or for HSE06 on its mesh and at the main method's edges and valleys. Spin–orbit coupling is left out unless it's named, and starts with spin were tried in r²SCAN+rVV10. The layer's type of structure is assumed, and it may never have been made in that form. The polar form is tested by shaking it and relaxing it again without symmetry, in one cell. A reversal is the same in every cell, on the polar form's lattice. Its path is a climbing-image elastic band without symmetry, by way of the lowest of several forms that lie midway between the polarities. Any other of those that lies under that band's top gets a band too, and the lowest top, to within 1%, is the barrier. It's tested for a lower way beside it, by its curvatures or, if it's a midway form, by a shake. HSE06's barrier is only the highest of its energies at the summits and wells of r²SCAN+rVV10's path, and not its own saddle's. Real layers switch by nuclei and moving walls, so the barrier gives no coercive field or Curie temperature. The FFT grids are set by hand, so that compared runs share them, and VASP warns wherever one is under its accurate size.", "definitions": "The layer has metal–oxygen chains along x, which halogens bridge along y, in a rectangular cell of 8 atoms. Its polar shift is the metals' along x, from midway between their oxygens. The pairing is the difference between the long and short metal–metal distances along y. The polarisation is the dipole per area, from Berry phases on the straight way from no shift, and the effective charge is a metal's share of that dipole over the shift. The barrier is the top of the path over the polar form, with that form's lattice held.", "known_errors": ["Against measurements, r²SCAN+rVV10's mean absolute error, as a share of their mean, is 0.4% for lattice constants (16 values; 8% in changes between like cases, with 15 of 16 the right way; mark met); 21% for polar displacements in the types of NbOI₂ and CuInP₂S₆ (8 values, mostly too low; 33% in changes between like cases, with 5 of 5 the right way; mark missed); 5% for the metals' pairing in NbOI₂'s type (3 values, mostly too high; 16% in changes between like cases, with 3 of 3 the right way; mark met); and it's right on whether one cell is polar, antipolar or centred for 17 of 17 compounds (mark met). The marks are our own, and were set beforehand. Nearly all those measurements are of bulk crystals, and some at room temperature. They don't include the lattices of SnS, SnSe, GeS or GeSe, on which the methods differ far more.", "Polarisations and barriers weren't checked against measurements. In an early sample of these monolayers, r²SCAN+rVV10's barriers differ from the RPA's by 4.6% (4 cases, mostly above, and 8% at worst). A barrier depends steeply on the lattice. Repeats with other shakes and four times the search found no lower form, and moved the relaxed barriers by up to 0.2 meV a cell in SnS, GeSe and In₂Se₃, and 2.5 meV (0.9%) in CuInP₂S₆.", "In an early sample, Quantum ESPRESSO differs from VASP by 0.1% (2 cases, mostly below, and 0.8% at worst) in the polarisation, and 3.0% (2 cases, and 47% at worst) in the barrier. Each such percentage is the sum of the differences' sizes over the sum of the values'. A later case can differ by more than the sample's worst.", "Band edges and gaps weren't checked against measurements. These methods' gaps, HSE06's included, are usually under a free layer's quasiparticle gap."], "verdict": {"r²SCAN+rVV10": "It has no polar well of 0.1 meV a cell or more.", "r²SCAN": "The polar form is a local minimum.", "PBEsol": "It has no polar well along x. When shaken it falls by 1.0 meV a cell, to a form whose shift is 0.00 Å in size. So no barrier is given.", "LDA": "It has no polar well along x. When shaken it falls by 8.9 meV a cell, to a form whose shift is 0.00 Å in size. So no barrier is given.", "methods_agree_on_whether_it_has_a_stable_polar_form": "no"}, "form_relaxed_from_a_polar_start": {"r²SCAN+rVV10": {"lattice_A": [3.788, 6.547], "thickness_A": 3.93, "polar_shift_A": 0.001, "pairing_A": 0.766}, "r²SCAN": {"lattice_A": [3.803, 6.578], "thickness_A": 3.93, "polar_shift_A": 0.047, "pairing_A": 0.781}, "PBEsol": {"lattice_A": [3.791, 6.517], "thickness_A": 3.89, "polar_shift_A": 0.001, "pairing_A": 0.734}, "LDA": {"lattice_A": [3.745, 6.459], "thickness_A": 3.87, "polar_shift_A": 0.0, "pairing_A": 0.711}, "r²SCAN+rVV10_bonds_A": ["Nb: 2 O at 1.90, 2 Cl at 2.44, 2 Cl at 2.52"], "tension_along_x_and_y_N_per_m": {"r²SCAN+rVV10": [-2.73, -1.6], "r²SCAN": [-2.62, -1.63], "PBEsol": [-2.58, -1.44], "LDA": [-3.82, -1.35]}, "polarisation_pC_per_m": {"r²SCAN": 62.0}, "effective_charge_e": {"r²SCAN": 10.4}, "gap_eV": {"r²SCAN+rVV10": 1.036, "r²SCAN": 1.027, "PBEsol": 0.648, "PBEsol with spin–orbit coupling": 0.643, "LDA": 0.573, "HSE06": 1.778}, "valence_and_conduction_edges_against_the_vacuum_above_eV": {"r²SCAN+rVV10": [-6.322, -5.285], "r²SCAN": [-6.322, -5.294], "PBEsol": [-5.919, -5.271], "PBEsol with spin–orbit coupling": [-5.919, -5.276], "LDA": [-6.081, -5.508], "HSE06": [-6.792, -5.015]}, "their_places": {"r²SCAN+rVV10": ["S", "Y"], "PBEsol with spin–orbit coupling": ["S", "Γ"], "HSE06": ["S", "Y"]}}, "other_forms'_energies_on_that_lattice_meV_per_cell": {"with no polar shift": {"r²SCAN+rVV10": 0.0, "r²SCAN": 1.01, "PBEsol": 0.0, "LDA": 0.0}, "with the cell's two metals shifted opposite ways": {"r²SCAN+rVV10": "relaxes to no shift", "r²SCAN": "relaxes to no shift", "PBEsol": "relaxes to no shift", "LDA": "relaxes to no shift"}}, "reversal_with_the_lattice_held": {"barrier_meV_per_cell": {"r²SCAN": 1.08}, "route": {"r²SCAN": "By the form with no polar shift, which is its top to within 0.5 meV."}}, "r²SCAN+rVV10_structure_relaxed_from_a_polar_start": {"cell_A": [[3.7883, 0.0, 0.0], [0.0, 6.5466, 0.0], [0.0, 0.0, 18.0]], "fractional_positions": {"Nb": "0.0130 0.7792 0.5000; 0.0130 0.2208 0.5000", "O": "0.5127 0.7616 0.5000; 0.5127 0.2384 0.5000", "Cl": "0.0126 0.0000 0.6092; 0.0126 0.0000 0.3908; 0.0126 0.5000 0.5963; 0.0126 0.5000 0.4037"}}, "run_times": ["r²SCAN+rVV10 relaxation in VASP, 5 runs (8 atoms): 268 to 1,957 s each on 16 vCPUs (AMD EPYC, Intel Xeon).", "r²SCAN+rVV10 single point and bands in VASP (8 atoms): 403 s on 32 vCPUs (AMD EPYC).", "r²SCAN+rVV10 relaxation in VASP, 3 runs (8 atoms): 364 to 1,895 s each on 32 vCPUs (AMD EPYC, Intel Xeon).", "r²SCAN relaxation in VASP, 4 runs (8 atoms): 239 to 2,342 s each on 16 vCPUs (AMD EPYC).", "r²SCAN single point and bands in VASP (8 atoms): 773 s on 32 vCPUs (AMD EPYC).", "r²SCAN relaxation in VASP, 4 runs (8 atoms): 1,159 to 1,877 s each on 32 vCPUs (AMD EPYC).", "r²SCAN elastic band in VASP, 4 runs (8 atoms): 1,837 to 3,003 s each on 32 vCPUs (AMD EPYC, Intel Xeon).", "r²SCAN Berry phases in VASP (8 atoms): 1,344 s on 32 vCPUs (AMD EPYC).", "PBEsol relaxation in VASP, 5 runs (8 atoms): 251 to 1,222 s each on 16 vCPUs (AMD EPYC, Intel Xeon).", "PBEsol single point and bands in VASP (8 atoms): 382 s on 16 vCPUs (AMD EPYC).", "PBEsol single point and bands with spin–orbit coupling in VASP (8 atoms): 1,500 s on 32 vCPUs (AMD EPYC).", "LDA relaxation in VASP, 5 runs (8 atoms): 382 to 1,125 s each on 16 vCPUs (AMD EPYC).", "LDA single point and bands in VASP (8 atoms): 478 s on 16 vCPUs (Intel Xeon).", "HSE06 single point in VASP (8 atoms): 1,028 s on 32 vCPUs (Intel Xeon).", "r²SCAN+rVV10 single points with spin in VASP (8 atoms): 1,776 s on 16 vCPUs (AMD EPYC)."]}